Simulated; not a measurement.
{"formula": "SrEuHf2O6", "space_group": "Cmmm", "property": "magnetic ordering temperature, exchange couplings and magnons", "method": {"name": "r²SCAN+U (U = 5.4 eV on Eu) linear response, with a classical Monte Carlo", "program": "The DFT code and UppASD 6.0.2", "known_error": "It gave 0.5 to 2.9 times the measured one, and came within a quarter for none."}, "notes": ["These values belong to the calculated collinear order, which may well not be the real one, and another order would have others.", "The spins are turned slightly, with all the electrons free to relax, and the energy is mapped on E = −Σ J e·e over pairs of unit vectors, so a positive J favours parallel spins.", "The magnons are from linear spin-wave theory without anisotropy.", "The Curie–Weiss temperature is much rougher than an ordering temperature, and can have the wrong sign where couplings compete.", "A coupling's neighbours are the number of such pairs that an atom of its first site has, on average.", "With the same couplings, quantum spins S would have mean-field and Curie–Weiss temperatures (S + 1)/S times as large as these classical ones.", "The model leaves out the spins' dipolar energy, which matters where they order at a few kelvin.", "With a U the couplings and magnons may still be too strong. Classical spins order too low, which can hide that in the temperature.", "The values leave out spin–orbit coupling.", "The remaining notes are on the crystal's structure and ground state.", "r²SCAN can make the volume of a compound of divalent Eu 5% too small.", "r²SCAN puts europium's filled 4f states too high, so the real gap may be much wider than r²SCAN's.", "The ground state's two gaps alone don't show whether spin–orbit coupling has inverted the bands.", "With spin–orbit coupling a gap in r²SCAN is usually too narrow, unless the bands are inverted, so it needn't be nearer the real one than the gap without.", "r²SCAN can choose the wrong magnetic order, or give one to a crystal that really has none."], "caution": "The crystal's structure or ground state is in some doubt; see the notes after the results.", "structure": {"cell": {"a": 8.11, "b": 8.123, "c": 4.153}, "sites": [["Sr", "2a", 0, 0, 0], ["Eu", "2b", 0.5, 0, 0], ["Hf", "4f", 0.25, 0.25, 0.5], ["O", "4e", 0.25, 0.25, 0], ["O", "4h", 0.3034, 0, 0.5], ["O", "4j", 0, 0.1968, 0.5]], "relaxed_in": "r²SCAN", "starting_structure": "a calculated one, made by putting other elements into a structure from the Materials Project or the Crystallography Open Database and relaxing it with the learned potential PET-OMat"}, "values": {"neel_temperature_K": 1.1, "mean_field_temperature_K": 1.6, "curie_weiss_temperature_K": 0.55, "model_keeps_the_order": true, "magnon_bandwidth_meV": 0.2, "fastest_magnon_speed_km_per_s": 0.033, "slowest_magnon_speed_km_per_s": 0.02, "mean_spins_with_what_they_induce_μB": {"Eu": 7.0}, "chief_couplings": [{"pair": "Eu–Eu", "distance_Å": 4.15, "neighbours": 2, "spins": "opposed", "J_meV": -0.07}, {"pair": "Eu–Eu", "distance_Å": 5.74, "neighbours": 4, "spins": "parallel", "J_meV": 0.07}]}, "ground_state": {"method": "r²SCAN", "program": "dft", "energy_above_hull_meV_per_atom": 22, "magnetic_order": "antiferromagnetic", "kind_of_order_is_decided_in_this_method": false}, "notes_on_the_results": {"notes": ["Europium's couplings are weak, so they can be sensitive to the PAW data, to the U, and to the orbitals on which that acts, which here are orthogonalised pseudo-atomic ones.", "In this calculation it is an insulator.", "All of one atom's couplings add up to: Eu +0.41 meV. In such a sum each counts as positive where it favours this order. The model fades them out between 7 and 14 Å, and each sum is of the faded ones, though the chief couplings are given whole. In the model, parallel spins lie 0.13 meV per spin above this order, with the structure held.", "In the model this order is stable against every small turn, so no spiral, canting or other order lies lower.", "The response is on a k-mesh of 64 points, with a smearing of 0.05 eV.", "The remaining notes are on the crystal's structure and ground state.", "The magnetic order is undecided, since the lowest states are too close to rank with confidence.", "The gap depends on the order: in r²SCAN and on the same k-points, another state, with a net moment of 7.0 μB per formula unit, has a gap that is 0.12 eV narrower."]}, "run_times": {"this_property": ["r²SCAN+U single point (20 atoms, 72 k-points, spin-polarised, light settings): 38 s on 4 vCPUs (Intel Xeon).", "r²SCAN+U single point with exchange couplings (20 atoms, 64 k-points, spin-polarised): 5.4 min on 8 vCPUs (Intel Xeon).", "UppASD, classical Heisenberg Monte Carlo temperature scan with the model's ground state and spin waves (2 spins and 90 couplings per cell, supercells of some thousands of spins): 65 s on 2 vCPUs (AMD EPYC).", "Together these used 48 vCPU-minutes."]}}